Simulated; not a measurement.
{"material": "amorphous Ti₀.₆Ga₀.₄O₁.₈ on 4H-SiC", "family": "amorphous insulators on GaN and silicon carbide", "design": {"channel": "4H-SiC", "host": "Ti", "guest": "Ga", "share": 0.4, "nitrogen": 0}, "what": "one cell of amorphous Ti₀.₆Ga₀.₄O₁.₈", "formula": "Ga16Ti24O72", "method": "Quenched from the melt with the learned potential PET-MAD, which also gave the vibrations, and relaxed with its cell in r²SCAN (our DFT code). The gap with vibrations is from one snapshot, so its difference from the gap at rest is noisy. A gap is at Γ. It passes over one filled level for every 20 anions, and up to as many empty ones that are spread over fewer than ten atoms. The optical permittivity is from r²SCAN in VASP.", "check_against_measurements": {"summary": "Barriers for holes were compared with 18 photoemission values from three groups, mostly of simple oxides on GaN. A change of insulator within one group's values was 0.63 eV off, against 1.03 eV for predicting no change, but among the metal oxides alone it was hardly better than predicting no change. Barriers for electrons failed the same check (1.6 eV off, no better than no change), and oxynitrides, the interface's own dipole and the other properties are unchecked.", "properties": {"barrier for holes": {"bar": "missed, with an error in a change of 0.63 eV, where 0.5 was allowed and predicting no change gives 1.03", "least_change_taken_as_resolved": "0.65 eV"}}, "failed": {"barrier for electrons": "an error in a change of 1.63 eV, against a bar of 0.50 and 1.60 for predicting no change"}}, "known_limit": "Against 12 measured cases on GaN and SiC, ten of this method's conduction edges were within about 0.8 eV, as often high as low. MgO's was about 3 eV too low, and that of an oxide of Al and Ti 1.5 eV too high. So a change in the barrier for electrons between insulators was no better than predicting none.", "caveats": ["By our own rule, a cell is partly crystallised if its cations' strongest Bragg peak is over half a perfect crystal's. Glassy ones have 0.15 to 0.4 of it, and some lie between.", "The hybrid's gaps of these glasses can miss those of real films by about 2 eV either way. Silica's is 9.9 eV against a measured 8.9 (Afanas'ev and Stesmans, 2000), and MgO's barriers on GaN are 2.3 eV for holes and 0.1 for electrons, against a measured 1.2 and 2.8 (Supardan and colleagues, 2019)."], "quench_ps": 14.7, "partly_crystallised": false, "density_g_cm3": 3.839, "optical_permittivity_zz": 4.047, "gap_ev": {"r2scan": 3.374, "hse06": 4.613, "dielectric_dependent_pbe0": 5.352, "dielectric_dependent_pbe0_with_vibrations": 5.085}, "cations": {"Ga": {"anions_around": 4.438, "median_bond_angstrom": 1.878}, "Ti": {"anions_around": 5.25, "median_bond_angstrom": 1.923}}, "largest_force_left_ev_angstrom": 0.04, "structure_from_learned_potential": {"lattice_angstrom": [[11.397, 0.0, 0.0], [0.0, 11.397, 0.0], [0.0, 0.0, 11.397]], "sites_fractional": [["O", 0.7212, 0.7916, 0.8926], ["O", 0.9354, 0.8985, 0.0927], ["O", 0.0807, 0.5962, 0.0392], ["Ti", 0.2311, 0.5376, 0.0261], ["Ga", 0.5793, 0.3233, 0.7764], ["O", 0.5847, 0.1609, 0.7455], ["O", 0.0871, 0.0496, 0.2162], ["Ti", 0.6263, 0.0328, 0.3282], ["Ga", 0.5543, 0.8185, 0.9031], ["O", 0.4672, 0.698, 0.795], ["Ga", 0.9633, 0.2693, 0.0779], ["O", 0.162, 0.7941, 0.2018], ["O", 0.9298, 0.9653, 0.8325], ["Ga", 0.8101, 0.4784, 0.7561], ["Ga", 0.5019, 0.0406, 0.8078], ["Ga", 0.9437, 0.5341, 0.9791], ["Ti", 0.6121, 0.5084, 0.276], ["O", 0.8692, 0.73, 0.4772], ["Ti", 0.7094, 0.4199, 0.9952], ["O", 0.5778, 0.3276, 0.9871], ["O", 0.6494, 0.1723, 0.4244], ["O", 0.8096, 0.3367, 0.4333], ["Ti", 0.863, 0.8836, 0.494], ["Ti", 0.2673, 0.8198, 0.034], ["O", 0.8713, 0.3977, 0.0327], ["O", 0.6904, 0.933, 0.4431], ["O", 0.8851, 0.1765, 0.6627], ["Ga", 0.3178, 0.3927, 0.2651], ["O", 0.6716, 0.5384, 0.1148], ["O", 0.4727, 0.4175, 0.2225], ["O", 0.5156, 0.3089, 0.6087], ["O", 0.767, 0.0824, 0.2591], ["O", 0.6862, 0.3378, 0.2098], ["O", 0.3729, 0.8515, 0.9206], ["O", 0.3102, 0.3947, 0.4257], ["Ti", 0.2575, 0.2588, 0.0298], ["Ti", 0.7731, 0.248, 0.3079], ["O", 0.1095, 0.3176, 0.0388], ["O", 0.2979, 0.2574, 0.1822], ["O", 0.0767, 0.317, 0.5478], ["O", 0.9258, 0.1305, 0.0084], ["Ga", 0.846, 0.68, 0.3279], ["O", 0.979, 0.9336, 0.5834], ["O", 0.9279, 0.1459, 0.4294], ["O", 0.8803, 0.6729, 0.0415], ["O", 0.3269, 0.4051, 0.9976], ["Ti", 0.4137, 0.7061, 0.4643], ["Ti", 0.5801, 0.7767, 0.2185], ["O", 0.5689, 0.9349, 0.1994], ["O", 0.5871, 0.4391, 0.4283], ["Ti", 0.0006, 0.0008, 0.9777], ["O", 0.5074, 0.0168, 0.5709], ["O", 0.9181, 0.2424, 0.2286], ["O", 0.1043, 0.5647, 0.6219], ["O", 0.5223, 0.639, 0.3054], ["Ga", 0.8411, 0.8297, 0.7903], ["Ga", 0.7198, 0.6757, 0.0163], ["O", 0.5422, 0.1434, 0.1679], ["Ga", 0.9746, 0.0469, 0.6926], ["O", 0.373, 0.1321, 0.9931], ["O", 0.55, 0.8947, 0.7504], ["Ti", 0.9382, 0.0674, 0.2949], ["O", 0.1501, 0.071, 0.953], ["O", 0.3473, 0.0049, 0.7613], ["O", 0.3661, 0.8201, 0.5764], ["O", 0.2268, 0.5129, 0.2019], ["O", 0.3241, 0.944, 0.1402], ["O", 0.6821, 0.535, 0.6552], ["O", 0.4594, 0.0663, 0.3609], ["O", 0.1159, 0.8323, 0.9854], ["Ti", 0.1506, 0.6211, 0.3015], ["Ti", 0.616, 0.8794, 0.5968], ["Ti", 0.1988, 0.9472, 0.2515], ["Ti", 0.3506, 0.8163, 0.7476], ["O", 0.4765, 0.4504, 0.7883], ["O", 0.272, 0.2619, 0.836], ["Ga", 0.5391, 0.6026, 0.6868], ["Ti", 0.9211, 0.2745, 0.5476], ["O", 0.9902, 0.6738, 0.2532], ["Ga", 0.5715, 0.1655, 0.5671], ["O", 0.5534, 0.9873, 0.9555], ["Ga", 0.5372, 0.2967, 0.1392], ["O", 0.2398, 0.9653, 0.4009], ["O", 0.2086, 0.5324, 0.8533], ["O", 0.9616, 0.5111, 0.8223], ["Ga", 0.4459, 0.4167, 0.5122], ["Ti", 0.2306, 0.1056, 0.8179], ["O", 0.9236, 0.9203, 0.3457], ["Ti", 0.3942, 0.9615, 0.4506], ["O", 0.7292, 0.3533, 0.8276], ["O", 0.7322, 0.5533, 0.9021], ["O", 0.2149, 0.7494, 0.7575], ["O", 0.2757, 0.6741, 0.3927], ["O", 0.2838, 0.4121, 0.6492], ["O", 0.7583, 0.5484, 0.358], ["O", 0.5708, 0.7452, 0.0551], ["Ti", 0.1667, 0.4413, 0.5332], ["O", 0.5794, 0.7335, 0.5656], ["O", 0.4649, 0.8371, 0.3726], ["O", 0.9621, 0.7298, 0.7631], ["Ti", 0.0842, 0.6316, 0.7582], ["Ti", 0.3155, 0.4169, 0.8028], ["Ga", 0.7374, 0.4732, 0.5056], ["O", 0.1248, 0.0965, 0.7107], ["O", 0.4329, 0.571, 0.563], ["O", 0.7669, 0.8797, 0.6522], ["Ti", 0.0094, 0.7616, 0.1043], ["O", 0.7319, 0.7557, 0.2368], ["O", 0.8619, 0.4229, 0.6111], ["O", 0.1004, 0.5146, 0.398], ["O", 0.3137, 0.6674, 0.0465], ["Ti", 0.4633, 0.0364, 0.0825]]}, "structure_after_r2scan": {"lattice_angstrom": [[10.98, 0.068, 0.023], [0.068, 12.076, -0.033], [0.023, -0.033, 11.144]], "sites_fractional": [["O", 0.7121, 0.7762, 0.8774], ["O", 0.9295, 0.8991, 0.0757], ["O", 0.0806, 0.5694, 0.0839], ["Ti", 0.2394, 0.5551, 0.0269], ["Ga", 0.5812, 0.3082, 0.7801], ["O", 0.5866, 0.1547, 0.7418], ["O", 0.0993, 0.0666, 0.2081], ["Ti", 0.6302, 0.0393, 0.3128], ["Ga", 0.5474, 0.824, 0.899], ["O", 0.4775, 0.6906, 0.7819], ["Ga", 0.9617, 0.2663, 0.0763], ["O", 0.1468, 0.8228, 0.172], ["O", 0.906, 0.9587, 0.8316], ["Ga", 0.8058, 0.4761, 0.7682], ["Ga", 0.4996, 0.0349, 0.7892], ["Ga", 0.9451, 0.5308, 0.9984], ["Ti", 0.6148, 0.5226, 0.2844], ["O", 0.8831, 0.7563, 0.4814], ["Ti", 0.7003, 0.4127, 0.0095], ["O", 0.5688, 0.323, 0.9997], ["O", 0.6413, 0.1738, 0.4131], ["O", 0.8112, 0.3352, 0.4356], ["Ti", 0.8778, 0.9021, 0.4887], ["Ti", 0.2431, 0.8251, 0.0124], ["O", 0.8761, 0.3948, 0.0358], ["O", 0.6964, 0.9455, 0.4336], ["O", 0.871, 0.1766, 0.6664], ["Ga", 0.3344, 0.406, 0.2723], ["O", 0.6714, 0.5377, 0.1217], ["O", 0.494, 0.4266, 0.233], ["O", 0.5297, 0.3099, 0.6089], ["O", 0.7784, 0.0898, 0.2525], ["O", 0.6968, 0.3312, 0.1995], ["O", 0.3624, 0.8465, 0.8932], ["O", 0.3139, 0.4005, 0.4319], ["Ti", 0.2786, 0.2771, 0.0353], ["Ti", 0.7751, 0.2484, 0.3081], ["O", 0.1231, 0.2918, 0.0593], ["O", 0.3512, 0.2741, 0.1877], ["O", 0.0823, 0.3114, 0.5551], ["O", 0.9317, 0.1332, 0.0066], ["Ga", 0.8459, 0.6866, 0.3434], ["O", 0.9902, 0.9558, 0.5879], ["O", 0.9319, 0.1511, 0.4352], ["O", 0.8714, 0.6668, 0.0437], ["O", 0.3274, 0.4213, 0.0011], ["Ti", 0.4057, 0.7043, 0.4434], ["Ti", 0.5731, 0.7843, 0.2193], ["O", 0.5808, 0.9356, 0.1886], ["O", 0.59, 0.4523, 0.4404], ["Ti", 0.991, 0.002, 0.9688], ["O", 0.5031, 0.0237, 0.5651], ["O", 0.9278, 0.244, 0.233], ["O", 0.0909, 0.5491, 0.6214], ["O", 0.5154, 0.6448, 0.3081], ["Ga", 0.837, 0.8254, 0.7813], ["Ga", 0.7068, 0.6642, 0.0047], ["O", 0.5553, 0.1384, 0.1623], ["Ga", 0.9593, 0.0541, 0.7062], ["O", 0.3465, 0.1271, 0.0085], ["O", 0.5391, 0.8921, 0.7392], ["Ti", 0.9504, 0.0808, 0.2959], ["O", 0.1616, 0.9813, 0.9652], ["O", 0.335, 0.0393, 0.7601], ["O", 0.3717, 0.8219, 0.5641], ["O", 0.2561, 0.5209, 0.2032], ["O", 0.3358, 0.9343, 0.1313], ["O", 0.6969, 0.5458, 0.6544], ["O", 0.4532, 0.0505, 0.3439], ["O", 0.0959, 0.7645, 0.9624], ["Ti", 0.1385, 0.6035, 0.2914], ["Ti", 0.6178, 0.8883, 0.5816], ["Ti", 0.2001, 0.9539, 0.2361], ["Ti", 0.3538, 0.7885, 0.7325], ["O", 0.4703, 0.4222, 0.8038], ["O", 0.2704, 0.2632, 0.8549], ["Ga", 0.5652, 0.634, 0.6561], ["Ti", 0.9203, 0.2719, 0.5559], ["O", 0.9914, 0.6874, 0.2593], ["Ga", 0.5683, 0.1671, 0.5633], ["O", 0.5403, 0.9852, 0.9472], ["Ga", 0.5304, 0.2889, 0.1574], ["O", 0.2316, 0.958, 0.3948], ["O", 0.204, 0.5361, 0.8603], ["O", 0.9581, 0.5214, 0.8353], ["Ga", 0.4449, 0.4273, 0.5355], ["Ti", 0.2318, 0.0998, 0.8624], ["O", 0.9427, 0.9374, 0.3401], ["Ti", 0.3887, 0.9551, 0.4432], ["O", 0.7293, 0.351, 0.8378], ["O", 0.7169, 0.5399, 0.907], ["O", 0.214, 0.7256, 0.7363], ["O", 0.2592, 0.6753, 0.3835], ["O", 0.2934, 0.4188, 0.6476], ["O", 0.7716, 0.5542, 0.369], ["O", 0.5664, 0.7473, 0.0526], ["Ti", 0.1629, 0.4361, 0.5346], ["O", 0.5997, 0.746, 0.5456], ["O", 0.458, 0.8353, 0.3562], ["O", 0.9537, 0.7252, 0.7435], ["Ti", 0.0758, 0.6275, 0.7563], ["Ti", 0.311, 0.4105, 0.8137], ["Ga", 0.7475, 0.4686, 0.5098], ["O", 0.0849, 0.1076, 0.7968], ["O", 0.4366, 0.5865, 0.5556], ["O", 0.7671, 0.8947, 0.6469], ["Ti", 0.9963, 0.7645, 0.0977], ["O", 0.7251, 0.7546, 0.2508], ["O", 0.8623, 0.4101, 0.6245], ["O", 0.0952, 0.4995, 0.3874], ["O", 0.3098, 0.6874, 0.0456], ["Ti", 0.4655, 0.0331, 0.0866]]}, "run_times": ["r²SCAN and HSE06 on the channel's crystal in our DFT code (8 atoms): 8 s on 16 vCPUs (Intel Xeon).", "melt, quench and vibrations of the glass with PET-MAD, 6 runs (112 atoms): 2,426 to 2,593 s each on 4 vCPUs (AMD EPYC).", "r²SCAN relaxation of the glass in our DFT code, 6 runs (112 atoms): 169 to 519 s each on 16 vCPUs (AMD EPYC).", "levels of the glass in our DFT code, once with HSE06 and twice with dielectric-dependent PBE0, 6 runs (112 atoms): 354 to 638 s each on 16 vCPUs (AMD EPYC).", "melt and quench of the insulator on the channel with PET-MAD, 10 runs (278 atoms): 991 to 1,732 s each on 16 vCPUs (AMD EPYC, Intel Xeon).", "r²SCAN relaxation of the stack in our DFT code, 10 runs (374 atoms): 245 to 573 s each on 16 vCPUs (Intel Xeon)."]}